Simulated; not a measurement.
{"formula": "ScV2Ga4", "space_group": "I4/mmm", "property": "plasma frequency and Fermi velocity", "method": {"name": "r²SCAN", "program": "The DFT code and BoltzTraP2 26.3.1", "known_error": "In our tests on 28 metals, its plasma frequencies missed the measured ones by 13% in the median and were mostly too high, most of all in the magnets Fe and FeSn, at 1.7 and 2.6 times the measured."}, "notes": ["BoltzTraP2 interpolated the bands from 100 irreducible k-points. The sums over the Fermi surface are at 300 K, without spin–orbit coupling. The plasma frequency is Drude's, unscreened. All electrons are taken to have one mean free path λ, which isn't calculated. Correlations that make electrons heavier are left out.", "These are the figures of the magnetic order that is given, and can change much with that order."], "caution": "The crystal's structure or ground state is in some doubt; see the notes after the results.", "values": {"plasma_frequency_eV": 2.72, "rms_fermi_velocity_1e5_m_per_s": 3.16, "resistivity_times_mean_free_path_1e-16_ohm_m2": 22.9, "lowest_plasma_frequency_eV": 2.0, "highest_plasma_frequency_eV": 3.02, "resistivity_times_mean_free_path_along_best_axis_1e-16_ohm_m2": 18.1, "resistivity_times_mean_free_path_along_worst_axis_1e-16_ohm_m2": 48.3}, "structure": {"cell": {"a": 6.468, "c": 5.24}, "sites": [["Sc", "2a", 0, 0, 0], ["V", "4d", 0, 0.5, 0.25], ["Ga", "8h", 0.3011, 0.3011, 0]], "relaxed_in": "r²SCAN", "starting_structure": "a calculated one from the Materials Project"}, "ground_state": {"method": "r²SCAN", "program": "dft", "energy_above_hull_meV_per_atom": 0, "magnetic_order": "antiferromagnetic"}, "notes_on_the_results": {"notes": ["The plasma frequency is 3.02 eV in the ab plane and 2.00 along c, with a root mean square of 2.72.", "The resistivity times λ is 18.1 × 10⁻¹⁶ Ω m² in the ab plane and 48.3 along c, with a harmonic mean of 22.9.", "The remaining notes are on the crystal's structure and ground state.", "Only some starts reach its moments, and DFT often gives such a metal moments that the real one lacks, so this one's may not be real."]}, "run_times": {"this_property": ["r²SCAN single point with band energies, 3 runs (14 atoms, 384 k-points, spin-polarised): from 12 s (bands at 42 k-points) to 63 s (bands at 320 k-points) on 16 vCPUs (AMD EPYC), summing to 1.9 min.", "BoltzTraP2, band interpolation and Boltzmann transport, 2 runs (14 atoms): 4 s (14 bands, 100 irreducible k-points) and 5 s (12 bands, 42 irreducible k-points) on 4 vCPUs (Intel Xeon).", "Together these used 32 vCPU-minutes."]}}